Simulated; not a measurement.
{"formula": "LaTaSi3", "space_group": "P6_3/mmc", "property": "electric field gradients and quadrupole couplings", "method": {"name": "r²SCAN", "program": "dft", "known_error": "In our tests on 74 crystals, 83 quadrupole couplings of various elements lay typically 10% from the measured ones, and within 25% four times in five, though small ones can be far off."}, "notes": ["The gradients are for atoms at rest. Vzz is the tensor's principal value of largest size. A coupling is the size of eQVzz/h, for the isotope's tabulated quadrupole moment Q (Stone, IAEA, INDC(NDS)-0833, 2021).", "Spin–orbit coupling is left out, which can move the gradients at and beside Ta. In our tests it moved some heavy elements' by next to nothing, and Bi's in Bi₂Se₃ by over half."], "caution": "Some of these results are doubtful; see the notes after them.", "values": {"sites": {"La": {"Vzz_1e21_V_per_m2": 0.94, "asymmetry": 0.0, "Vzz_axis": "along c", "isotope": "139La", "quadrupole_coupling_size_MHz": 4.7, "highest_NQR_line_MHz": 1.01}, "Ta": {"Vzz_1e21_V_per_m2": -17.6, "asymmetry": 0.0, "isotope": "181Ta", "quadrupole_coupling_size_MHz": 1352, "highest_NQR_line_MHz": 290}, "Si": {"Vzz_1e21_V_per_m2": 1.65, "asymmetry": 0.65}}}, "structure": {"cell": {"a": 6.206, "c": 5.812}, "sites": [["La", "2c", "1/3", "2/3", 0.25], ["Ta", "2a", 0, 0, 0], ["Si", "6h", 0.7962, 0.5924, 0.25]], "relaxed_in": "r²SCAN", "starting_structure": "a calculated one from the Alexandria database"}, "ground_state": {"method": "r²SCAN", "program": "dft", "energy_above_hull_meV_per_atom": 15, "magnetic_order": "none"}, "notes_on_the_results": {"notes": ["At Ta and Si, a coarser mesh of k-points may change the gradient by up to a quarter, or by 0.04 × 10²¹ V/m² where it is small."]}, "run_times": {"this_property": ["r²SCAN single point with electric field gradients (10 atoms, 2,366 k-points): 16 s on 16 vCPUs (AMD EPYC).", "r²SCAN single point with electric field gradients (10 atoms, 1,100 k-points): 14 s on 4 vCPUs (AMD EPYC).", "Together these used 5.2 vCPU-minutes."]}}